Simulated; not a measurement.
{"formula": "Ba14Sn3As12", "space_group": "R3", "property": "relaxed structure and formation energy", "method": {"name": "r²SCAN+rVV10", "program": "dft"}, "notes": ["A learned potential took the relaxation's first steps, and DFT finished it. No distortion of lower symmetry was looked for, except any that an order of spins or orbitals brings, so the crystal may be unstable against one.", "The values with spin–orbit coupling rest on a further run, with no atom moved. All the others leave it out.", "The hull is built from a list of measured and predicted phases of these elements, in the same method. Most of those were relaxed by a learned potential and then loosely by DFT, which in a few left the potential's cell as it was.", "A label such as Ba1 counts that element's sites, in the structure's order.", "The formation energy is relative to bcc Ba, grey Sn and grey As.", "Our list of phases has no other structure of this formula, so none was compared.", "The gap in r²SCAN+rVV10 is typically 20 to 30% too narrow, by our tests."], "values": {"formation_energy_eV_per_atom": -1.263, "energy_above_hull_meV_per_atom": 0, "cohesive_energy_eV_per_atom": 3.96, "band_gap_eV": 1.22, "gap_is_direct": false, "least_direct_gap_eV": 1.25, "density_g_per_cm3": 5.41, "volume_Å3_per_atom": 33.63, "magnetic_order": "none", "formation_energy_with_spin_orbit_eV_per_atom": -1.264, "band_gap_with_spin_orbit_eV": 1.16, "least_direct_gap_with_spin_orbit_eV": 1.22, "dimensions_of_bonding": 3, "is_polar": true, "nearest_neighbours_Å": {"Sn–As": 2.65, "Ba–As": 3.2, "Ba–Sn": 3.38}, "neighbours": {"Ba1": "6 As (3 at 3.28 and 3 at 3.61 Å), 1 Sn at 3.70 Å and 4 Ba (3 at 3.84 and 1 at 3.86 Å)", "Ba2": "1 Sn at 3.38 Å, 6 As (3 at 3.38 and 3 at 3.44 Å) and 4 Ba (3 at 3.76 and 1 at 3.86 Å) [BaAs₆ octahedron, angles 78 to 109°]", "Ba3": "6 As at 3.25 to 3.74 Å and 2 Ba at 3.76 and 3.82 Å [BaAs₆ octahedron, uneven bonds, angles 80 to 108°]", "Ba4": "6 As at 3.32 to 3.60 Å and 1 Sn at 3.54 Å [BaAs₆ octahedron, angles 78 to 111°]", "Ba5": "6 As at 3.26 to 3.68 Å [BaAs₆ octahedron, uneven bonds, angles 83 to 107°]", "Ba6": "6 As at 3.20 to 3.80 Å and 2 Sn at 3.79 and 3.80 Å", "Sn1": "3 As at 2.68 Å, 1 Sn at 2.90 Å and 1 Ba at 3.38 Å [SnAs₃, with angles of 107°]", "Sn2": "3 As at 2.65 Å and 1 Sn at 2.90 Å [SnAs₃, with angles of 115°]", "Sn3": "3 As at 2.78 Å [SnAs₃ trigonal pyramid]", "As1": "8 Ba at 3.28 to 3.68 Å", "As2 and As4": "1 Sn at 2.68 to 2.78 Å and 7 Ba at 3.26 to 3.80 Å", "As3": "1 Sn at 2.65 Å and 6 Ba at 3.20 to 3.60 Å"}, "lowest_mixture_of_other_formulas": [{"formula": "Ba3SnAs3", "space_group": "P2_1/c", "share_of_atoms": 0.483, "formation_energy_eV_per_atom": -1.179, "structure_is_by_analogy": true}, {"formula": "Ba5As4", "space_group": "Cmce", "share_of_atoms": 0.466, "formation_energy_eV_per_atom": -1.375, "structure_is_by_analogy": true}, {"formula": "BaSn2", "space_group": "P-3m1", "share_of_atoms": 0.052, "formation_energy_eV_per_atom": -0.726, "structure_is_from": "the Materials Project"}], "energy_above_that_mixture_meV_per_atom": -16}, "structure": {"cell": {"a": 13.644, "c": 18.147}, "sites": [["Ba", "3a", 0, 0, 0], ["Ba", "3a", 0, 0, 0.2127], ["Ba", "9b", 0.04, 0.4406, 0.825], ["Ba", "9b", 0.0485, 0.5983, 0.0879], ["Ba", "9b", 0.0472, 0.5978, 0.5833], ["Ba", "9b", 0.0669, 0.2551, 0.6778], ["Sn", "3a", 0, 0, 0.3987], ["Sn", "3a", 0, 0, 0.5584], ["Sn", "3a", 0, 0, 0.7961], ["As", "9b", 0.1592, 0.7087, 0.7682], ["As", "9b", 0.1731, 0.4628, 0.5254], ["As", "9b", 0.1721, 0.7137, 0.2587], ["As", "9b", 0.1726, 0.4686, 0.0099]], "relaxed_in": "r²SCAN+rVV10", "before_relaxation": {"source": "a guess, made by putting other elements into another crystal's structure, and relaxing or resizing it with learned potentials", "space_group": "R3", "cell": {"a": 13.738, "c": 18.268}, "sites": [["Ba", "3a", 0, 0, 0], ["Ba", "3a", 0, 0, 0.2152], ["Ba", "9b", 0.0391, 0.4421, 0.8246], ["Ba", "9b", 0.0466, 0.5954, 0.087], ["Ba", "9b", 0.0469, 0.5967, 0.5826], ["Ba", "9b", 0.0679, 0.2559, 0.6775], ["Sn", "3a", 0, 0, 0.4007], ["Sn", "3a", 0, 0, 0.5595], ["Sn", "3a", 0, 0, 0.795], ["As", "9b", 0.1596, 0.7088, 0.7677], ["As", "9b", 0.1733, 0.4631, 0.5256], ["As", "9b", 0.1737, 0.7137, 0.2585], ["As", "9b", 0.1749, 0.4697, 0.0106]]}}, "notes_on_the_results": {"notes": ["Through its 6 As, each Ba shares faces with 4 to 5 Ba and 0 to 1 Sn, edges with 5 to 6 Ba and 0 to 1 Sn, and corners with 12 to 15 Ba (Ba–As–Ba 111 to 170°) and 0 to 4 Sn. Through their 3 As, Sn1 and Sn3 each share a face with 1 Ba, edges with 3 Ba, and corners with 12 Ba. Through its 3 As, Sn2 shares edges with 3 Ba, and corners with 12 Ba.", "The relaxed crystal is itself among the listed phases, one built by analogy with a form of Sr₁₄Sn₃As₁₂.", "No moments survive from a start with parallel spins.", "The band gap is indirect, from the zone-boundary point k = (0, 0.5, 1) to the zone-boundary point k = (0.5, 0, 0.5). The least direct gap lies at the zone-boundary point k = (0.5, 0, 0.5). Here k is in the reciprocal axes of the conventional cell."], "on_the_method": {"known_error": "On compounds with a large volume per atom in our tests, it missed measured formation enthalpies by 0.06 eV per atom and volumes by 1.7% on average. Its competing phases and elements may have used any of our builds. Put on one zero, their energies agreed within 0.13 meV per atom in nine of ten, but about one magnetic run in fifty ended in another state."}}, "run_times": {"relaxation_and_ground_state": ["The learned potential PET-MAD, first guess at the structure, which DFT may not use (29 atoms): 12 s on 4 vCPUs (Intel Xeon).", "r²SCAN+rVV10 single point, 2 runs (29 atoms): 18 s (50 k-points) and 24 s (3×3×3 k-mesh, spin-polarised) on 16 vCPUs (AMD EPYC).", "r²SCAN+rVV10 single point (29 atoms, 2×2×2 k-mesh): 21 s on 4 vCPUs (AMD EPYC).", "r²SCAN+rVV10 relaxation (29 atoms, 3×3×3 k-mesh, 5 steps): 27 s on 16 vCPUs (AMD EPYC).", "r²SCAN+rVV10 single point with band energies, 3 runs (29 atoms, 3×3×3 k-mesh): from 39 s (bands at 30 k-points) to 52 s (bands at 45 k-points) on 16 vCPUs (AMD EPYC), summing to 2.2 min.", "r²SCAN+rVV10+SOC single point with band energies (29 atoms, 2×2×2 k-mesh, bands at 10 k-points): 62 s on 16 vCPUs (AMD EPYC).", "Together these used 72 vCPU-minutes."]}}